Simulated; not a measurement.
{"formula": "Ca4Ta2O9", "space_group": "Pbcn", "property": "band gap", "method": {"name": "HSE06, without phonons or spin–orbit coupling, but for the values that name the coupling", "program": "dft"}, "notes": ["The change that spin–orbit coupling makes to the gap is from HSE06 made self-consistent with it."], "caution": "The crystal's structure or ground state is in some doubt; see the notes after the results.", "structure": {"cell": {"a": 9.781, "b": 5.646, "c": 14.717}, "sites": [["Ca", "8d", 0.1646, -0.0005, 0.2046], ["Ca", "8d", 0.1639, 0.0062, 0.4879], ["Ta", "8d", 0.0038, 0.5024, 0.8536], ["O", "4c", 0, 0.7556, 0.25], ["O", "8d", 0.0145, 0.1885, 0.0929], ["O", "8d", 0.1311, 0.3686, 0.2541], ["O", "8d", 0.1455, 0.3568, 0.9179], ["O", "8d", 0.1586, 0.3393, 0.5986]], "relaxed_in": "r²SCAN", "starting_structure": "a calculated one from the Materials Project"}, "values": {"band_gap_eV": 6.27, "gap_type": "direct", "valence_top_at": "Γ", "conduction_bottom_at": "Γ", "least_direct_gap_eV": 6.27, "band_gap_with_spin_orbit_eV": 6.24, "least_direct_gap_with_spin_orbit_eV": 6.24}, "ground_state": {"method": "r²SCAN", "program": "dft", "energy_above_hull_meV_per_atom": 57, "band_gap_eV": 5.11, "band_gap_with_spin_orbit_eV": 5.05, "magnetic_order": "none"}, "notes_on_the_results": {"notes": ["The remaining notes are on the crystal's structure and ground state.", "The crystal lies 57 meV per atom above another structure of this formula, one from the Materials Project in space group P2_1/c."], "on_the_method": {"known_error": "In our tests on 35 oxides of early transition metals to which it gave over 4 eV, HSE06's gap was always wider than the measured one, mostly an edge of absorption, by 1.0 eV on average."}}, "run_times": {"this_property": ["HSE06 single point with band energies (60 atoms, 8 k-points, bands at 5 k-points): 49 s on 32 vCPUs (Intel Xeon).", "HSE06 single point (60 atoms, 6 k-points): 24 s on 32 vCPUs (Intel Xeon).", "HSE06+SOC single point (60 atoms, 6 k-points): 3.5 min on 32 vCPUs (Intel Xeon).", "Together these used 2.5 vCPU-hours."]}}